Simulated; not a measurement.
{"title": "First ligand exchange, on amorphous SiO₂ with 4.1 OH per nm²: SiH₂(NHtBu)₂ binds at O–H and loses H as H₂", "sort": "first ligand exchange", "process": "Steps of this sort occur in a precursor's half-cycle of atomic layer deposition. These molecules and this surface are one of many combinations that were calculated for comparison, and need not be a working process.", "equation": "O–H* + SiH₂(NHtBu)₂ → O–SiH(NHtBu)₂* + H₂", "notation": "A star marks what is bound to the surface. NHtBu is tert-butylamido.", "surface": "amorphous SiO₂ with 4.1 OH per nm²", "molecules": ["SiH₂(NHtBu)₂, bis(tert-butylamino)silane (BTBAS)", "H₂, hydrogen"], "series": [{"series": "on several surfaces: SiH₂(NHtBu)₂ binds at X–H and loses H as H₂", "what_changes": "the surface", "here": "amorphous SiO₂ with 4.1 OH per nm²"}, {"series": "on amorphous SiO₂ with 4.1 OH per nm²: a precursor of Si binds at O–H and loses H as H₂", "what_changes": "the rest of the precursor", "here": "SiH₂(NHtBu)₂"}, {"series": "on amorphous SiO₂ with 4.1 OH per nm²: SiH₂(NHtBu)₂ binds at O–H and loses L as HL", "what_changes": "which ligand L reacts", "here": "H"}], "method": {"slab": "The slab was cut from a glass that the learned potential PET-MAD-S 1.6 quenched from the melt, and that r²SCAN+rVV10 relaxed to zero stress. Its lower part is held, and the cut bonds there are capped with H or OH. That potential chose which silanols to condense, and annealed the top, and r²SCAN+rVV10 then chose among several forms. This is one patch of 1.5 nm² of one glass, whose sites differ from each other and from other patches'. It has strained small rings, and hollows about 5 Å deep. For this record DFT relaxed all but the 34 held atoms of the slab's 101 (Si₂₉H₁₂O₆₀), in a periodic cell of 12.05 by 12.04 Å at 91° (1.45 nm²) that is 30 Å high. Any DFT that went into making the slab beforehand, as for its lattice constants, was done in our DFT code, another plane-wave PAW code.", "dft": "Plane-wave PAW DFT in VASP 6.6.1, with a cutoff of 500 eV, the Γ point alone, Gaussian smearing of 0.01 eV and a dipole correction. Each gas is one molecule in a box, at the same cutoff. The PAW datasets are VASP's C_GW_new, H_GW, N_GW_new, O_GW_new and Si, whose projectors are applied in real space on slabs. Structures were converged on r²SCAN+rVV10's own forces, to 0.03 eV/Å unless a doubt says otherwise, by our optimiser, in which a learned potential only chooses the next point. Each energy is then a single point from a fresh start, with its total moment held at a whole number. Where a closed shell on a slab had orbitals that polarise easily, or a narrow gap, a start with opposed moments was tried too, and a triplet if that won, if the gap was narrow or, in r²SCAN+rVV10, if one atom had filled and empty levels close together. A molecule with a small gap was tried at other total moments. Other methods began from r²SCAN+rVV10's moments, and on a slab kept an open shell's total. The lowest state is given, and that search can miss a lower one. The values in HSE06-D3(BJ), rev-vdW-DF2 and RPBE are such single points on r²SCAN+rVV10's structures, and not those methods' own minima or saddles. RPBE has no dispersion term, so can put a state that dispersion binds, as it does a large adsorbed molecule, far too high. Short launches in RPBE start each run, seed its spins, and print the charges of r²SCAN+rVV10's orbitals, which they then hold still. Their energies and forces, of which VASP can warn, aren't used.", "search": "Paths were searched with the potential PET-MAD (PET-MAD-S 1.6, learned from r²SCAN without spin), with D3(BJ) added. From 14 choices of reacting atoms it relaxed 555 poses with the bonds half made, tried to climb from 65 of them to saddles, and drove the bonds from 40 other starts, and found 104 paths, repeats included. The choices were of these sorts: at an OH bonded to one Si, with that group's own hydrogen; at an OH bonded to one Si, whose proton is passed on by an OH bonded to one Si. A second learned potential relaxed 200 poses of the adsorbed gas. 9 of the lowest paths were then tried in DFT. The record gives one that runs downhill from the gas if there is one, and otherwise the lowest, preferring those without side reactions. Each saddle has a negative curvature in DFT, and was followed down on both sides. A lower path, or another reaction altogether, may exist. Any barrier between the gas and the path's start wasn't searched for in DFT.", "zero_point_terms": "They are harmonic, from the vibrations of 10 atoms at and around the reacting bonds, with all the others held. Each is for r²SCAN+rVV10's own states, and needn't suit a method whose value is between others. None is given for a value whose free molecule isn't wholly among those atoms. DFT's are from central differences of 0.03 Å, which soften the turning of an X–H, so that a free H₂'s or HF's reads up to about 200i cm⁻¹. "}, "known_errors": ["This sort of step missed our check against measurements. Against 4 measured apparent activation energies, of silanes with silica's OH and of water with Al–CH₃, with zero-point terms added, r²SCAN+rVV10 was off by 0.27 eV on average (31% of their mean size), and too low in 2. On the same structures the error was 0.26 eV (30%) in HSE06-D3(BJ), 0.28 eV (33%) in rev-vdW-DF2, 0.48 eV (56%) in RPBE. Of 5 differences over 0.3 eV between those cases, r²SCAN+rVV10 had the right sign in 3, and was off by 0.45 eV (55%) on average. One reference was measured in supercritical CO₂, and one is our slope through two measured rates. No barrier of a metal precursor, or on a nitride, was checked. As a rough test of energies, one molecule's ligand exchanges in r²SCAN+rVV10 released this share of a whole cycle's measured heat, which includes the film's condensation: 72% for Al₂O₃. These checks, and any counts of repeated searches, are from calculations in our DFT code, another code. On our DFT code's structures for 81 cases, VASP's barriers and energies differed from that code's by a mean 0.016 eV in r²SCAN+rVV10 (1.4% of their mean size), by 0.009 eV or less in HSE06-D3(BJ) and RPBE (under 1%), and by 0.031 eV in rev-vdW-DF2 (3%). In the 38 quickest of 64 cases that were repeated whole, r²SCAN+rVV10's values differed by a median 0.013 eV (1%). But three of those searches ended with another path or site, and had values up to fourfold, or 1.5 eV, apart.", "In 97 random steps of this kind, searched with one potential, a second search with twice the tries found a path more than 0.1 eV lower, or one with no barrier, in 16, where barriers averaged 0.9 eV. Three slower ones hadn't ended, and neither search can find a mechanism that wasn't among its routes.", "In our DFT code, a finer k-mesh moved barriers and reaction energies by under 0.01 eV on average (under 1%), and by 0.17 eV at most.", "Energies are electronic ones, extrapolated to no smearing, with no zero-point, thermal or entropy terms and no spin–orbit coupling. They hold for this slab and coverage, and the slab's size wasn't varied for this case."], "reacting_bonds": {"site_and_mechanism": "at an OH bonded to one Si, with that group's own hydrogen", "bonds_to_form": ["H101–H104", "Si102–O100"], "bonds_to_break": ["O100–H101", "Si102–H104"]}, "outcome": "One saddle was found on the path.", "values": [{"quantity": "barrier", "definition": "The energy of the saddle less that of the adsorbed complex. The path itself starts 0.29 eV above the latter, and no barrier between those two was calculated.", "eV": {"r²SCAN+rVV10": 1.62, "HSE06-D3(BJ)": 1.66, "rev-vdW-DF2": 1.52, "RPBE": 1.46}, "agreement": "The slab's 3 methods with dispersion span 0.14 eV, or 9% of r²SCAN+rVV10's value.", "zero_point_term_to_add_eV": {"r²SCAN+rVV10": -0.11}}, {"quantity": "saddle's energy from the gas", "definition": "The energy of the saddle less that of the reactants apart. It's negative where the saddle lies below the gas's level.", "eV": {"r²SCAN+rVV10": 0.3, "HSE06-D3(BJ)": 0.3, "rev-vdW-DF2": 0.23, "RPBE": 1.63}, "agreement": "The slab's 3 methods with dispersion agree on the sign, and span 0.07 eV, or 23% of r²SCAN+rVV10's value. RPBE, without dispersion, has the same sign as r²SCAN+rVV10."}, {"quantity": "reverse barrier", "definition": "The energy of the saddle less that of the path's end.", "eV": {"r²SCAN+rVV10": 2.46, "HSE06-D3(BJ)": 2.47, "rev-vdW-DF2": 2.32, "RPBE": 2.34}, "agreement": "The slab's 3 methods with dispersion span 0.15 eV, or 6% of r²SCAN+rVV10's value.", "zero_point_term_to_add_eV": {"r²SCAN+rVV10": 0.07}}, {"quantity": "largest rise", "definition": "Each method's own largest rise from one state to a later one, between the reactants and the products, among the states that it calculated. In r²SCAN+rVV10 it's from the adsorbed complex to the saddle.", "eV": {"r²SCAN+rVV10": 1.62, "HSE06-D3(BJ)": 1.66, "rev-vdW-DF2": 1.52, "RPBE": 1.63}, "agreement": "The slab's 3 methods with dispersion span 0.14 eV, or 9% of r²SCAN+rVV10's value.", "zero_point_term_to_add_eV": {"r²SCAN+rVV10": -0.11}}, {"quantity": "adsorption energy", "definition": "The energy of the adsorbed complex less that of the reactants apart. It's negative where the gas binds, before it reacts. Only places near the reacting sites were searched.", "eV": {"r²SCAN+rVV10": -1.32, "HSE06-D3(BJ)": -1.36, "rev-vdW-DF2": -1.29, "RPBE": 0.16}, "agreement": "The slab's 3 methods with dispersion agree on the sign, and span 0.07 eV, or 5% of r²SCAN+rVV10's value. RPBE, without dispersion, has the opposite sign to r²SCAN+rVV10."}, {"quantity": "reaction energy", "definition": "The energy of the products apart less that of the reactants apart. It's negative where the step releases energy. The surface after was relaxed from this path's end, and may not be in its lowest form.", "eV": {"r²SCAN+rVV10": -2.1, "HSE06-D3(BJ)": -2.08, "rev-vdW-DF2": -2.02, "RPBE": -0.78}, "agreement": "The slab's 3 methods with dispersion agree on the sign, and span 0.08 eV, or 4% of r²SCAN+rVV10's value. RPBE, without dispersion, has the same sign as r²SCAN+rVV10."}, {"quantity": "reaction energy to the lowest product found", "definition": "The same equation's energy, to the lowest product of a separate search over sites and conformers, which a learned potential proposed and DFT relaxed. No path to that product was calculated. This case's series take this value. Its route or site, before it relaxed: at an OH bonded to one Si, with that group's own hydrogen. In it O100 is bonded to Si79 and Si102; Si102 is bonded to H104, O100, N109 and N124.", "eV": {"r²SCAN+rVV10": -2.17, "HSE06-D3(BJ)": -2.14, "rev-vdW-DF2": -2.07, "RPBE": -0.84}, "agreement": "The slab's 3 methods with dispersion agree on the sign, and span 0.10 eV, or 5% of r²SCAN+rVV10's value. RPBE, without dispersion, has the same sign as r²SCAN+rVV10."}, {"quantity": "reaction energy before anything leaves", "definition": "The energy of the path's end less that of the reactants apart.", "eV": {"r²SCAN+rVV10": -2.17, "HSE06-D3(BJ)": -2.17, "rev-vdW-DF2": -2.09, "RPBE": -0.71}, "agreement": "The slab's 3 methods with dispersion agree on the sign, and span 0.08 eV, or 4% of r²SCAN+rVV10's value. RPBE, without dispersion, has the same sign as r²SCAN+rVV10."}, {"quantity": "desorption energy of what leaves", "definition": "The energy of the products apart less that of the path's end. It includes the surface's relaxation afterwards, and no barrier to it was searched for.", "eV": {"r²SCAN+rVV10": 0.07, "HSE06-D3(BJ)": 0.1, "rev-vdW-DF2": 0.08, "RPBE": -0.06}, "agreement": "The slab's 3 methods with dispersion agree on the sign, and span 0.03 eV. RPBE, without dispersion, has the opposite sign to r²SCAN+rVV10.", "zero_point_term_to_add_eV": {"r²SCAN+rVV10": -0.07}}], "rate_constants": {"about": "log₁₀ of rates in s⁻¹ over one saddle at one site, by harmonic transition-state theory. Each takes its method's energies, and r²SCAN+rVV10's quantum vibrations of the atoms that the zero-point terms cover, with those under 50 cm⁻¹ raised to that. The spread is that of the methods with dispersion. It isn't the whole error, since tunnelling, other paths, anharmonic motion and the other atoms' entropy are left out. None is given where a barrier is too low for the theory, or from a molecule that the method binds by under 3kT. They haven't been checked against measurements, and aren't rates of growth or etching.", "tables": [{"of": "From the adsorbed complex over the saddle. The molecule can desorb instead, so this doesn't rank gases by how readily they react.", "rates": [{"celsius": 100, "log10_per_second": {"r²SCAN+rVV10": -7.7, "HSE06-D3(BJ)": -8.3, "rev-vdW-DF2": -6.3, "RPBE": null}, "spread_in_decades": 2.0}, {"celsius": 200, "log10_per_second": {"r²SCAN+rVV10": -3.3, "HSE06-D3(BJ)": -3.8, "rev-vdW-DF2": -2.3, "RPBE": null}, "spread_in_decades": 1.5}, {"celsius": 300, "log10_per_second": {"r²SCAN+rVV10": -0.4, "HSE06-D3(BJ)": -0.9, "rev-vdW-DF2": 0.4, "RPBE": null}, "spread_in_decades": 1.3}, {"celsius": 400, "log10_per_second": {"r²SCAN+rVV10": 1.6, "HSE06-D3(BJ)": 1.2, "rev-vdW-DF2": 2.3, "RPBE": null}, "spread_in_decades": 1.1}]}]}, "notes": ["HSE06-D3(BJ)'s exact exchange is on VASP's coarser grid (PRECFOCK = Fast). "], "states": {"about": "All of these are r²SCAN+rVV10's, unless a key names another method. An atom's number is its place in the cell, and a bonded neighbour is any atom within about 1.3 times the sum of the covalent radii, which at a saddle can be a mere contact. Energies count from the surface before the step, with any arriving gas far away. An imaginary wavenumber is from DFT's curvature along a direction that the optimiser's model gave, so its size is roughly a lower limit. Stiff vibrations are the harmonic ones above 1300 cm⁻¹, of the atoms around the reacting bonds alone. A slab's gap and edges are those of the whole thin slab at its k-points, surface states and underside included, so they aren't the material's own. Where a molecule has no bound empty level, its LUMO is a state of its box. The dipole is the whole cell's, and is positive where its positive end is on top. Bader's charges are from VASP's smooth valence density, in basins that critic2 found, and in tests lay up to 0.23 e from those of our DFT code (about 6% of Si's, and 10% of H's). ", "in_order": [{"state": "the surface before the step", "is": "a minimum", "lengths_Å": {"O100–H101": 0.96}, "stiff_vibrations_per_cm": [3838], "bonded_neighbours_Å": {"O100": "H101 0.96, Si79 1.63", "H101": "O100 0.96"}, "bader_charges_e": {"O100": -1.46, "H101": 0.67}, "gap_eV": {"r²SCAN+rVV10": 6.21, "HSE06-D3(BJ)": 7.32}, "band_edges_from_the_vacuum_eV": {"r²SCAN+rVV10": {"highest_filled": -8.14, "lowest_empty": -1.94}, "HSE06-D3(BJ)": {"highest_filled": -9.1, "lowest_empty": -1.78}}, "dipole_e_Å": -0.5}, {"state": "the arriving gas", "is": "a molecule of SiC₈H₂₂N₂", "lengths_Å": {"Si102–H104": 1.49}, "stiff_vibrations_per_cm": [1340, 1345, 2179, 2208, 3523, 3541], "bonded_neighbours_Å": {"Si102": "H103 1.48, H104 1.49, N109 1.71, N124 1.72", "H104": "Si102 1.49"}, "bader_charges_e": {"Si102": 2.87, "H104": -0.67}, "homo_lumo_gap_eV": {"r²SCAN+rVV10": 5.12, "HSE06-D3(BJ)": 5.51}}, {"state": "the adsorbed complex", "is": "a minimum off the path, the lowest that was found with the gas whole, which may lie at another site", "energy_eV": -1.32, "lengths_Å": {"Si102–H104": 1.48, "N124–H99": 1.65, "N109–H95": 1.79}, "stiff_vibrations_per_cm": [1310, 1325, 2209, 2225, 3420, 3476, 3554], "bonded_neighbours_Å": {"H95": "O94 0.99", "H99": "O98 1.03", "Si102": "H103 1.48, H104 1.48, N109 1.74, N124 1.75", "H104": "Si102 1.48", "N109": "H119 1.02, C106 1.50, Si102 1.74", "N124": "H134 1.02, C121 1.50, Si102 1.75"}, "bader_charges_e": {"H95": 0.68, "H99": 0.65, "Si102": 2.84, "H104": -0.66, "N109": -1.58, "N124": -1.58, "sum over the atoms from the gas": 0.17}, "gap_eV": {"r²SCAN+rVV10": 5.09, "HSE06-D3(BJ)": 5.95}, "dipole_e_Å": 0.04}, {"state": "the path's start", "is": "a minimum", "energy_eV": -1.03, "lengths_Å": {"H101–H104": 1.53, "Si102–O100": 3.63, "O100–H101": 0.97, "Si102–H104": 1.51}}, {"state": "the saddle", "is": "a saddle", "energy_eV": 0.3, "lengths_Å": {"H101–H104": 0.85, "Si102–O100": 2.35, "O100–H101": 1.53, "Si102–H104": 1.78}, "angles_deg": {"O100–H101–H104": 159, "Si102–H104–H101": 82, "H101–O100–Si102": 52, "H104–Si102–O100": 68}, "imaginary_wavenumber_per_cm": 557, "stiff_vibrations_per_cm": [1327, 1353, 1463, 2330, 2947, 3491, 3507], "bonded_neighbours_Å": {"O100": "Si79 1.60", "H101": "H104 0.85, Si102 1.85", "Si102": "H103 1.46, H104 1.78, H101 1.85, N109 1.68, N124 1.72", "H104": "H101 0.85, Si102 1.78"}, "bader_charges_e": {"O100": -1.51, "H101": 0.25, "Si102": 2.88, "H104": -0.32}, "gap_eV": {"r²SCAN+rVV10": 4.88, "HSE06-D3(BJ)": 5.77}, "dipole_e_Å": 0.0}, {"state": "the path's end", "is": "a minimum", "energy_eV": -2.17, "lengths_Å": {"H101–H104": 0.75, "Si102–O100": 1.67, "O100–H101": 5.88, "Si102–H104": 5.01}, "stiff_vibrations_per_cm": [1323, 1361, 2241, 3459, 3502, 4334], "bonded_neighbours_Å": {"O100": "Si79 1.62, Si102 1.67", "H101": "H104 0.75", "Si102": "H103 1.48, O100 1.67, N109 1.69, N124 1.75", "H104": "H101 0.75"}, "bader_charges_e": {"O100": -1.64, "H101": 0.01, "Si102": 3.0, "H104": -0.01}, "gap_eV": {"r²SCAN+rVV10": 4.44, "HSE06-D3(BJ)": 5.34}, "dipole_e_Å": -0.19}, {"state": "the surface after the step", "is": "a minimum", "lengths_Å": {"Si102–O100": 1.67}, "stiff_vibrations_per_cm": [1321, 1365, 2242, 3461, 3498], "bonded_neighbours_Å": {"O100": "Si79 1.62, Si102 1.67", "Si102": "H103 1.48, O100 1.67, N109 1.69, N124 1.75"}, "bader_charges_e": {"O100": -1.64, "Si102": 3.0}, "gap_eV": {"r²SCAN+rVV10": 4.43, "HSE06-D3(BJ)": 5.33}, "band_edges_from_the_vacuum_eV": {"r²SCAN+rVV10": {"highest_filled": -5.94, "lowest_empty": -1.51}, "HSE06-D3(BJ)": {"highest_filled": -6.62, "lowest_empty": -1.29}}, "dipole_e_Å": -0.19}, {"state": "the leaving gas", "is": "a molecule of H₂", "lengths_Å": {"H101–H104": 0.74}, "stiff_vibrations_per_cm": [4382], "bonded_neighbours_Å": {"H101": "H104 0.74", "H104": "H101 0.74"}, "bader_charges_e": {"H101": -0.03, "H104": 0.03}, "homo_lumo_gap_eV": {"r²SCAN+rVV10": 10.86, "HSE06-D3(BJ)": 11.46}}]}, "structures": {"about": "Positions in Å of the reacting groups and the atoms that hold them, with the vacuum along +z. The slab is periodic in its plane, so two bonded atoms may be printed a cell apart. The minima and saddles are r²SCAN+rVV10's.", "the path's start": "Si79 11.18 6.63 14.83; O100 11.05 5.34 15.82; H101 11.80 5.03 16.36; Si102 12.72 3.07 18.10; H103 13.12 3.34 19.50; H104 12.69 4.43 17.46; C105 15.42 2.50 15.63; C106 15.20 2.11 17.10; C107 15.79 3.19 18.01; C108 15.88 0.77 17.40; N109 13.76 1.97 17.35; H110 16.49 2.63 15.42; H111 15.03 1.73 14.97; H112 14.90 3.44 15.41; H113 16.86 3.27 17.82; H114 15.34 4.17 17.81; H115 15.64 2.94 19.06; H116 16.95 0.82 17.19; H117 15.45 -0.02 16.79; H118 15.73 0.51 18.45; H119 13.32 1.32 16.70; C120 9.14 1.06 18.45; C121 10.44 1.63 19.02; C122 11.39 0.50 19.39; C123 10.12 2.49 20.24; N124 11.08 2.47 17.95; H125 8.47 1.85 18.12; H126 9.34 0.40 17.60; H127 8.63 0.47 19.22; H128 11.64 -0.10 18.51; H129 12.33 0.88 19.82; H130 10.92 -0.14 20.13; H131 9.46 3.32 19.97; H132 11.03 2.92 20.68; H133 9.62 1.90 21.01; H134 10.44 3.20 17.68", "the saddle": "Si79 11.17 6.55 14.82; O100 11.10 5.20 15.68; H101 11.93 4.06 15.06; Si102 12.69 3.82 16.73; H103 13.24 5.16 16.95; H104 12.50 3.44 15.01; C105 15.74 2.99 15.21; C106 15.41 2.88 16.69; C107 15.87 4.14 17.42; C108 16.08 1.66 17.31; N109 13.94 2.71 16.87; H110 16.81 3.14 15.07; H111 15.45 2.08 14.67; H112 15.22 3.84 14.75; H113 16.96 4.20 17.38; H114 15.48 5.05 16.96; H115 15.57 4.12 18.47; H116 17.16 1.74 17.22; H117 15.77 0.74 16.80; H118 15.82 1.58 18.37; H119 13.67 1.74 16.74; C120 9.63 2.30 18.97; C121 11.11 2.63 18.82; C122 11.95 1.38 19.06; C123 11.52 3.73 19.80; N124 11.27 3.12 17.40; H125 9.01 3.18 18.80; H126 9.33 1.52 18.26; H127 9.43 1.93 19.98; H128 11.71 0.59 18.34; H129 13.02 1.59 19.00; H130 11.74 1.00 20.06; H131 10.94 4.64 19.63; H132 12.58 3.97 19.68; H133 11.36 3.41 20.83; H134 10.46 3.69 17.17", "the path's end": "Si79 11.23 6.55 14.86; O100 11.15 5.26 15.84; H101 13.59 -0.05 16.48; Si102 11.95 4.25 16.91; H103 12.37 5.11 18.03; H104 14.30 -0.17 16.70; C105 15.48 2.93 15.33; C106 14.74 3.67 16.45; C107 15.04 5.17 16.35; C108 15.20 3.14 17.81; N109 13.28 3.43 16.27; H110 16.56 3.07 15.45; H111 15.27 1.86 15.37; H112 15.18 3.31 14.35; H113 16.11 5.35 16.49; H114 14.77 5.55 15.36; H115 14.50 5.74 17.11; H116 16.28 3.26 17.91; H117 14.95 2.08 17.91; H118 14.72 3.70 18.62; H119 13.10 2.51 15.89; C120 9.54 1.37 18.61; C121 10.55 2.51 18.69; C122 11.90 2.00 19.17; C123 10.01 3.59 19.64; N124 10.71 3.08 17.31; H125 8.59 1.72 18.22; H126 9.91 0.56 17.97; H127 9.37 0.95 19.61; H128 12.30 1.25 18.48; H129 12.63 2.80 19.27; H130 11.79 1.53 20.15; H131 9.06 3.97 19.28; H132 10.71 4.43 19.72; H133 9.86 3.18 20.64; H134 9.78 3.31 16.96"}, "run_times": ["search for the step's paths with the learned potential PET-MAD and D3(BJ) (134 atoms): 9,215 s on 16 vCPUs (Intel Xeon).", "first guesses at the step's saddles with the learned potential PET-MAD and D3(BJ), 2 runs (134 atoms): 595 to 743 s each on 16 vCPUs (AMD EPYC).", "relaxations with a learned potential, and not DFT, 2 runs (132 to 134 atoms): 29 to 69 s each on one shared H100.", "checks of the proposed structures with the learned potential PET-MAD and D3(BJ), 2 runs (134 atoms): 53 to 70 s each on 8 vCPUs (AMD EPYC, Intel Xeon).", "search for the lowest product with the learned potential PET-MAD and D3(BJ) (134 atoms): 1,299 s on 16 vCPUs (AMD EPYC).", "single points of a molecule or a capped cluster in HSE06-D3(BJ), ωB97M-V, r²SCAN+rVV10, in a triple-zeta basis, in PySCF (33 atoms): 200 s on 16 vCPUs (Intel Xeon)."]}